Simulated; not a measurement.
{"formula": "VO2", "space_group": "C2/m", "property": "orbital make-up of the electronic states", "method": {"name": "r²SCAN+U (U = 1 eV on V), with Löwdin's projections of the states", "program": "our DFT code", "known_error": "In our tests on eleven compounds of Cr to Ni, VASP's U, which acts on other orbitals than our DFT code's, gave the d states 1 to 9 points more of the valence edge, in one made the lowest empty state another band's, and moved the d states' centre up by up to 0.4 eV and the anion's p down by up to 0.6 in the five where those were compared, while another choice of orbitals often changes a share by 10 to 60% of itself."}, "notes": ["Our DFT code projects the states on free atoms' orbitals, made orthogonal by Löwdin's method, and our own script averages over energy, so counts and shares are approximate.", "A shell's centre is the mean energy of the middle 80% of its filled states, over all its element's atoms, and its marks are the means around their 10% and 90% points. Its count includes its share of the bonds, so a formally empty shell has one too.", "What a shell has below the lowest energy that is counted, as in the 2s bands of N, O and F, is left out, so its count can be short.", "Energies are from the valence-band top, and states are counted down to −12 eV. A shell may have gaps between its marks, so its centre is a mean and needn't be a level. Weight in a distant band can pull a mark far out, and the centre too.", "The U lowers the filled states of the shell that it acts on and raises the empty ones, so these figures depend on its size.", "The shares of the highest filled and the lowest empty state are means over any states that are degenerate with them. Those within 0.3 eV can differ, since a flatter band nearby can outweigh that state.", "The rest of the states lies in shells that aren't named, such as most elements' outer s, or in no orbital, as between the atoms. Most metals' empty p shells aren't projected on, so their neighbours' counts and shares take in part of that weight.", "The remaining notes are on the crystal's structure and ground state.", "A real form can lie above another if it is made at high pressure or temperature. DFT can also misrank two forms, as r²SCAN puts rutile above anatase, and hcp Co above bcc.", "r²SCAN+U can choose the wrong magnetic order, or give one to a crystal that really has none.", "A U can give moments to a compound with one d electron that really has none, as it does the metal SrVO₃, and VO₂, whose ions really pair."], "caution": "The crystal's structure or ground state is in some doubt; see the notes after the results.", "values": {"filled_shells": {"V 3d": {"electrons_per_atom": 2.9, "centre_eV": -3.46, "lower_mark_eV": -6.1, "upper_mark_eV": -0.3}, "O 2p": {"electrons_per_atom": 4.9, "centre_eV": -3.84, "lower_mark_eV": -6.0, "upper_mark_eV": -1.7}}, "shares_within_0.3_eV_of_the_valence_band_top_percent": {"V 3d": 75, "O 2p": 23, "the rest": 2}, "shares_within_0.3_eV_of_the_conduction_band_bottom_percent": {"V 3d": 89, "O 2p": 9, "the rest": 1}, "shares_of_the_highest_filled_state_percent": {"V 3d": 66, "O 2p": 32, "the rest": 2}, "shares_of_the_lowest_empty_state_percent": {"V 3d": 94, "O 2p": 4, "the rest": 2}, "other_spins_edge_below_the_valence_band_top_eV": 0.83, "other_spins_edge_above_the_conduction_band_bottom_eV": 0.93, "top_and_bottom_have_opposite_spins": false}, "structure": {"cell": {"a": 8.878, "b": 5.993, "c": 4.458, "beta": 90.48}, "sites": [["V", "4g", 0, 0.2396, 0], ["V", "4i", 0.2582, 0, 0.4866], ["O", "4i", 0.0972, 0, 0.7979], ["O", "4i", 0.3956, 0, 0.1997], ["O", "8j", 0.149, 0.2561, 0.2984]], "relaxed_in": "r²SCAN+U (U = 1 eV on V)", "starting_structure": "a calculated one from the Materials Project"}, "ground_state": {"method": "r²SCAN+U", "program": "our DFT code", "energy_above_hull_meV_per_atom": 9, "magnetic_order": "ferromagnetic", "kind_of_order_is_decided_in_this_method": false}, "notes_on_the_results": {"notes": ["The remaining notes are on the crystal's structure and ground state.", "The crystal lies 9 meV per atom above another structure of this formula, one from our own calculations in space group P2_1/c.", "The magnetic order is undecided, since the lowest states are too close to rank with confidence.", "The gap depends on the order: in r²SCAN+U and on the same k-points, another state, with opposed spins and no net moment, has a gap that is 0.49 eV wider.", "The electrons with a U may settle in several states, and this is the lowest that a search found in this cell."]}, "run_times": {"this_property": ["Our DFT code, r²SCAN+U single point with density of states (12 atoms, 252 k-points, 1,573-point k-mesh for the density of states, spin-polarised): 69 s on 16 vCPUs (AMD EPYC)."]}}